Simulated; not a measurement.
{"formula": "C9H10CeNO12", "space_group": "P-1", "property": "band gap", "method": {"name": "HSE06, without phonons or spin–orbit coupling", "program": "dft", "known_error": "We have no test on such magnets, and in our tests on 44 magnetic insulators of 3d metals HSE06 missed the measured gap by 0.7 eV on average."}, "notes": ["Coordinates of k are in the reciprocal axes of the conventional cell.", "The remaining notes are on the crystal's structure and ground state.", "r²SCAN leaves the 4f electron of trivalent Ce at the Fermi level, which can make an insulator a metal. A partly filled 4f shell has several states in r²SCAN, and a calculation can end in one that is up to 0.1 eV per atom above the lowest.", "r²SCAN+rVV10 can choose the wrong magnetic order, or give one to a crystal that really has none."], "caution": "The crystal's structure or ground state is in some doubt; see the notes after the results.", "values": {"band_gap_eV": 2.51, "gap_type": "direct", "valence_top_at": "zone-boundary point k = (0.5, 0, −0.5)", "conduction_bottom_at": "zone-boundary point k = (0.5, 0, −0.5)", "least_direct_gap_eV": 2.51}, "structure": {"cell": {"a": 8.209, "b": 8.991, "c": 9.442, "alpha": 97.27, "beta": 115.79, "gamma": 93.74}, "sites": [["N", "2i", 0.2249, 0.0817, 0.4724], ["H", "2i", 0.0826, 0.7347, 0.0549], ["H", "2i", 0.0972, 0.3195, 0.9414], ["H", "2i", 0.1166, 0.509, 0.6775], ["H", "2i", 0.2298, 0.6004, 0.8518], ["H", "2i", 0.3219, 0.7618, 0.7186], ["H", "2i", 0.3192, 0.0705, 0.0754], ["H", "2i", 0.3928, 0.7161, 0.0996], ["H", "2i", 0.4026, 0.4772, 0.1499], ["H", "2i", 0.4849, 0.498, 0.3306], ["H", "2i", 0.458, 0.3425, 0.9427], ["Ce", "2i", 0.1705, 0.3043, 0.3058], ["C", "2i", 0.1723, 0.2537, 0.6598], ["C", "2i", 0.2162, 0.101, 0.6109], ["C", "2i", 0.2242, 0.9943, 0.8524], ["C", "2i", 0.2507, 0.9873, 0.7045], ["C", "2i", 0.271, 0.9535, 0.421], ["C", "2i", 0.2868, 0.9492, 0.2686], ["C", "2i", 0.2964, 0.8528, 0.6503], ["C", "2i", 0.308, 0.8342, 0.5066], ["C", "2i", 0.3519, 0.684, 0.4511], ["O", "2i", 0.0426, 0.3125, 0.0143], ["O", "2i", 0.0925, 0.9161, 0.8474], ["O", "2i", 0.1238, 0.6011, 0.7494], ["O", "2i", 0.1763, 0.2816, 0.7937], ["O", "2i", 0.1407, 0.3442, 0.5609], ["O", "2i", 0.2213, 0.5794, 0.3913], ["O", "2i", 0.2858, 0.075, 0.2198], ["O", "2i", 0.3026, 0.8262, 0.2021], ["O", "2i", 0.35, 0.0768, 0.9812], ["O", "2i", 0.4188, 0.6293, 0.0426], ["O", "2i", 0.4214, 0.4192, 0.2357], ["O", "2i", 0.4866, 0.3302, 0.5242]], "relaxed_in": "r²SCAN+rVV10", "starting_structure": "a measured one from the Crystallography Open Database"}, "ground_state": {"method": "r²SCAN+rVV10", "program": "dft", "energy_above_hull_meV_per_atom": 106, "band_gap_eV": 0.49, "magnetic_order": "antiferromagnetic", "kind_of_order_is_decided_in_this_method": false}, "notes_on_the_results": {"notes": ["The valence bands are as high at the zone-boundary point k = (0, 0.5, 0), to within 0.01 eV.", "The remaining notes are on the crystal's structure and ground state.", "The crystal's relaxation moved far from the starting structure.", "The magnetic order is undecided, since the lowest states are too close to rank with confidence."]}, "run_times": {"this_property": ["HSE06 single point with band energies (66 atoms, 18 k-points, bands at 6 k-points, spin-polarised): 75 min on 32 vCPUs (AMD EPYC)."]}}